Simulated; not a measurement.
{"formula": "Sm2MoO6", "space_group": "C2/c", "property": "elastic stiffness", "method": {"name": "r²SCAN, from the stresses under strains of about 1% with the atoms relaxed, at 0 K", "program": "our DFT code", "known_error": "In our tests of r²SCAN on semiconductors and insulators without moments, the bulk modulus was typically 6% from the measured one (167 crystals), and the shear modulus 4%, mostly too high (57)."}, "notes": ["The constants are the independent ones, in Voigt's notation, with x along a and y in the plane of a and b.", "The first three moduli are a polycrystal's, as Hill's means of Reuss's and Voigt's bounds, and they give the sound speeds and the Debye temperature. The hydrostatic bulk modulus is a single crystal's, in the limit of zero pressure. The minimum conductivity is Cahill's estimate of what vibrations alone would carry in the same solid fully disordered, at high temperature, and isn't the crystal's.", "An elastically stable crystal can still have unstable vibrations.", "With 4f held in the core, any softening from those electrons' order or their response to a strain is left out. In our tests on 19 such crystals of trivalent lanthanides, eight of them elements, the bulk modulus was typically 4% from the measured one.", "The remaining notes are on the crystal's structure and ground state.", "Sm is calculated as trivalent, with its 4f electrons held in the core, so their moment and levels are left out. Its PAW file is pslibrary's, regenerated with an added f projector that was set by agreement with VASP.", "Sm's empty 4f level may really lie below the conduction band, and narrow the gap.", "The gap in r²SCAN is usually too narrow, unless a real 4f level lies inside it."], "structure": {"cell": {"a": 16.617, "b": 11.277, "c": 5.465, "beta": 108.17}, "sites": [["Sm", "4e", 0, 0.1098, 0.25], ["Sm", "4e", 0, 0.6336, 0.25], ["Sm", "8f", 0.1703, 0.1167, 0.8813], ["Mo", "8f", 0.1537, 0.3577, 0.4392], ["O", "8f", 0.0742, 0.2379, 0.5849], ["O", "8f", 0.0808, 0.4659, 0.4824], ["O", "8f", 0.0923, 0.017, 0.0795], ["O", "8f", 0.1063, 0.2796, 0.1388], ["O", "8f", 0.2276, 0.2981, 0.7337], ["O", "8f", 0.2325, 0.4457, 0.3618]], "relaxed_in": "r²SCAN", "starting_structure": "a calculated one from the Materials Project"}, "values": {"bulk_modulus_GPa": 119, "shear_modulus_GPa": 55.1, "young_modulus_GPa": 143, "poisson_ratio": 0.3, "elastically_stable": true, "elastic_constants_GPa": {"C11": 188, "C12": 68.4, "C13": 87.6, "C22": 198, "C23": 79.2, "C33": 230, "C44": 53.4, "C55": 65.0, "C66": 39.2, "C15": 15.1, "C25": 5.7, "C35": 10.6, "C46": 9.7}, "density_g_per_cm3": 6.73, "hydrostatic_bulk_modulus_GPa": 117, "bulk_modulus_bounds_GPa": [117, 121], "shear_modulus_bounds_GPa": [53.2, 56.9], "universal_anisotropy_index": 0.38, "bulk_over_shear_modulus": 2.16, "young_moduli_along_x_y_z_GPa": [144, 161, 177], "linear_compressibilities_along_x_y_z_per_TPa": [3.34, 3.11, 2.06], "longitudinal_sound_speed_km_per_s": 5.35, "transverse_sound_speed_km_per_s": 2.86, "mean_sound_speed_km_per_s": 3.2, "debye_temperature_K": 400, "minimum_lattice_thermal_conductivity_W_per_m_K": 1.1}, "ground_state": {"method": "r²SCAN", "program": "our DFT code", "energy_above_hull_meV_per_atom": 0, "magnetic_order_without_4f_moments": "none"}, "run_times": {"this_property": ["Our DFT code, r²SCAN relaxation in a fixed cell for the elastic constants, 9 runs (36 atoms, 45 k-points): from 13 s (3 steps) to 85 s (6 steps) on 16 vCPUs, summing to 7.0 min."]}}